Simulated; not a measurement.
{"formula": "Mg3FeO4", "space_group": "C2/m", "property": "band gap", "method": {"name": "HSE06, without phonons or spin–orbit coupling", "program": "dft", "known_error": "In our tests on 44 magnetic insulators of 3d metals, HSE06 missed the measured gap, mostly an edge of absorption, by 0.7 eV on average, and was usually too wide."}, "notes": ["Whether the gap is direct is judged in the zone of the magnetic cell, which is twice as large as the crystal's primitive cell and folds its bands.", "Excitations within a partly filled d shell can absorb light far below this gap.", "The remaining notes are on the crystal's structure and ground state.", "r²SCAN+U can choose the wrong magnetic order, or give one to a crystal that really has none.", "With a U, an order of the d orbitals can distort a crystal far more than it really does."], "caution": "The crystal's structure or ground state is in some doubt; see the notes after the results.", "structure": {"cell": {"a": 5.986, "b": 8.556, "c": 2.986, "beta": 91.38}, "sites": [["Mg", "2a", 0, 0, 0], ["Mg", "4f", 0.25, 0.25, 0.5], ["Fe", "2b", 0, 0.5, 0], ["O", "4g", 0, 0.2435, 0], ["O", "4i", 0.2446, 0, 0.518]], "relaxed_in": "r²SCAN+U (U = 2.5 eV on Fe)", "starting_structure": "a calculated one from the Alexandria database"}, "values": {"band_gap_eV": 3.53, "gap_type": "direct", "least_direct_gap_eV": 3.53, "sizes_of_the_largest_moments_within_atomic_spheres_μB": {"Fe": 3.43}}, "ground_state": {"method": "r²SCAN+U", "program": "dft", "energy_above_hull_meV_per_atom": 13, "band_gap_eV": 3.14, "magnetic_order": "antiferromagnetic"}, "notes_on_the_results": {"notes": ["The remaining notes are on the crystal's structure and ground state.", "The crystal's relaxation began in space group Cmmm with 8 atoms in the primitive cell, and didn't keep that symmetry.", "The lowest calculated mixture of competing phases rests on the fitted energy of Fe, with which that metal's compounds are usually off by 0.1 eV for each of its atoms, and seldom by over 0.3. Alloys and other metal-rich compounds of Fe are left out in r²SCAN+U, and one of them might lower the mixture."]}, "run_times": {"this_property": ["HSE06 single point with band energies, 2 runs (16 atoms, 45 k-points, bands at 5 k-points, spin-polarised): 41 to 58 s each on 16 vCPUs (AMD EPYC).", "PBEsol+U single point, 2 runs (16 atoms, 3×3×3 k-mesh, spin-polarised): 6 to 10 s each on 4 vCPUs (AMD EPYC).", "PBEsol+U search for the lowest filling of the orbitals (16 atoms, 3×3×3 k-mesh, spin-polarised, light settings): 29 s on 4 vCPUs (AMD EPYC).", "Together these used 29 vCPU-minutes."]}}